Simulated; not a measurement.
{"formula": "Sr6RhIr", "space_group": "C2/m", "property": "optical response and colour of a metal", "method": {"name": "r²SCAN+rVV10", "program": "dft", "known_error": "In our tests on 21 metals, its reflectance near 633 nm missed the measured one by 4 percentage points in the median, but by 19 to 28 in copper, TiN and AuAl₂, and in an earlier test by 38 in VN."}, "notes": ["The spectrum is that of independent particles, without local fields or spin–orbit coupling. The free electrons' damping isn't calculated, but taken as 0.1 eV. The transitions between bands are smeared by 0.1 eV, and their lifetimes, which would smooth peaks and dips, are left out.", "A reflectance is a flat surface's at normal incidence, and the colour is that of its mirror reflection in daylight. They and ε are means over polarisations. The film is free-standing and has that mean ε, and the sunlight is AM1.5G. The sphere is far smaller than the wavelength, and a value for a range is a mean over photon energy. The dip is the lowest clear local minimum from 390 to 750 nm, and its place is only rough.", "Local fields would change ε most for light polarised perpendicular to its layers.", "The lowest plasmon is taken as the first energy at which ε₁ rises through zero with an ε₂ under 2, or under 5 if that zero is sharp. The strongest peak of energy loss can lie far higher."], "caution": "The crystal's structure or ground state is in some doubt; see the notes after the results.", "structure": {"cell": {"a": 7.348, "b": 12.671, "c": 7.344, "beta": 107.07}, "sites": [["Sr", "4i", 0.2501, 0, 0.7479], ["Sr", "8j", 0.2476, 0.3453, 0.7501], ["Rh", "2a", 0, 0, 0], ["Ir", "2d", 0, 0.5, 0.5]], "relaxed_in": "r²SCAN+rVV10", "starting_structure": "a calculated one from the Alexandria database"}, "values": {"unscreened_plasma_energy_of_free_electrons_eV": 2.56, "least_unscreened_plasma_energy_over_polarisations_eV": 2.45, "polarisation_of_plasmon_and_onset": "in the direction in which the crystal conducts best", "lowest_plasmon_eV": 5.79, "interband_onset_eV": null, "reflectance_percent": {"450 nm": 41, "550 nm": 50, "633 nm": 51, "650 nm": 51}, "permittivity_at_633_nm": {"ε1": -3.6, "ε2": 11}, "dip_in_reflectance": {"wavelength_nm": 420, "reflectance_percent": 41}, "interband_ε2": {"0.5 eV": 37, "0.75 eV": 34, "1 eV": 21, "1.25 eV": 15, "1.5 eV": 14, "2 eV": 10, "3 eV": 6.0, "5 eV": 2.2}, "plasmonic_quality_−ε1/ε2_at_633_nm": 0.33, "colour_CIELAB": {"L*": 76, "a*": -1, "b*": 9, "C*": 9}, "sunlight_absorbed_by_an_opaque_piece_percent": 48, "daylight_through_a_10_nm_film_percent": 45, "width_of_hyperbolic_range_eV": 0.0, "absorption_of_a_small_sphere_in_water_um2_per_um3": {"400 to 700 nm": 34, "700 to 1350 nm": 9.4}, "mean_interband_ε2_from_800_to_2500_nm": 23}, "ground_state": {"method": "r²SCAN+rVV10", "program": "dft", "energy_above_hull_meV_per_atom": 59, "magnetic_order": "none"}, "notes_on_the_results": {"notes": ["The free electrons' plasma energy is 2.56 eV (2.8 at 36° from a, 2.5 at 19° from c and 2.4 along b). The plasmon is given for light polarised in the direction in which the crystal conducts best. That polarisation's ε₁ first rises through zero at 4.43 eV, but with an ε₂ of 2.9 that is too damped to count as a plasmon. With such a loss a zero counts only if its width is under a fifth of its energy, and this one's width is more than that energy. The lowest zero that is sharp, or has little loss, is the plasmon at 5.79 eV.", "Up to 8 eV, the mean ε₂ of the transitions between bands has local peaks of 37 at 0.6 eV and 2.9 at 7.2 eV. For light polarised in the direction in which the crystal conducts best, the ε₂ of the transitions between bands is already over 1 at 0.3 eV, the lowest energy that is looked at, so no onset is given. A clear window, in which it stays under 1 just above the plasmon, is looked for only where the plasmon lies under 5 eV.", "At 633 nm, depending on the polarisation, the reflectance runs from 46 to 54%, a contrast of 9 points by the unrounded values.", "Between 0.5 and 5 eV, a small sphere of it in water absorbs with its most prominent peak at 4.64 eV, where its cross-section for each volume is 107 μm² per μm³ and ε is −1.6 + 2.1i for the polarisation that absorbs most. The sphere's plasmon needs ε₁ near −3.5 and a small ε₂.", "From 0.39 eV to 0.74 eV, ε₁ is negative for one polarisation and positive for another, and that is the widest of several such stretches. But to count as hyperbolic it has to be larger in size than ε₂ in both, and no such range is 0.05 eV wide. Within that stretch it comes nearest at 0.61 eV, where ε is −4.0 + 36i at 8° from a and 3.4 + 35i nearly perpendicular to the ab plane.", "The remaining notes are on the crystal's structure and ground state.", "Another structure of this formula, one from OQMD in space group Amm2, lies 28 meV per atom below the crystal."]}, "run_times": {"this_property": ["r²SCAN+rVV10 single point with independent-particle optics (8 atoms, 192 k-points, 96-point k-mesh for the optics, 174 bands, k·p interpolation between the k-points): 71 s on 16 vCPUs (Intel Xeon)."]}}